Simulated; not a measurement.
{"formula": "Rb2OSeCl4", "space_group": "Cmcm", "property": "Bader charges", "method": {"name": "r²SCAN+rVV10, with Bader's analysis of the density", "program": "our DFT code", "known_error": "In our tests on over 100 crystals, our DFT code's and VASP's mean charges of an element differed by 0.01 e in the median, and by about 0.3 e at most, in perchlorates, where our DFT code's match a calculation with all the electrons."}, "notes": ["A Bader charge is not an oxidation state: in a salt it's usually smaller, and in an alloy it also counts how the atoms share the space.", "Our own script averages the atoms' charges, and gives any maximum of the density on a bond between two like atoms of a non-metal or metalloid to those atoms.", "The remaining notes are on the crystal's structure and ground state.", "The gap of a halide in r²SCAN+rVV10 is typically 25 to 35% too narrow, by our tests."], "values": {"mean_charges_e": {"Rb": 0.88, "O": -1.0, "Se": 1.64, "Cl": -0.6}, "mean_basin_volumes_Å3": {"Rb": 27.1, "O": 18.6, "Se": 15.5, "Cl": 31.8}}, "structure": {"cell": {"a": 7.279, "b": 15.003, "c": 8.164}, "sites": [["Rb", "4c", 0, 0.033, 0.25], ["Rb", "4c", 0, 0.7314, 0.25], ["O", "4c", 0, 0.2489, 0.25], ["Se", "4c", 0, 0.3558, 0.25], ["Cl", "16h", 0.2442, 0.3774, 0.0369]], "relaxed_in": "r²SCAN+rVV10", "starting_structure": "a calculated one, made by putting other elements into a structure from the Materials Project or the Crystallography Open Database and relaxing it with the learned potential PET-OMat"}, "ground_state": {"method": "r²SCAN+rVV10", "program": "our DFT code", "energy_above_hull_meV_per_atom": 20, "magnetic_order": "none"}, "notes_on_the_results": {"notes": ["The basins leave out 3% of the cell, where the density is under 0.001 electrons per bohr³."]}, "run_times": {"this_property": ["Our DFT code, r²SCAN+rVV10 single point with Bader charges (16 atoms, 90 k-points): 19 s on 16 vCPUs (Intel Xeon)."]}}